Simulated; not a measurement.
{"molecule": "SiH3(tBu)", "what": "The cross section and rate for the ionisation of (tert-butyl)silane by electrons, with its polarisability, in the gas", "formula": "C4H12Si", "ligands": {"tBu": "tert-butyl"}, "about": "Each species is calculated as one molecule in vacuum, in its lowest form found. Molecules are chosen to fill series, and some have never been made.", "series": ["The ions of MH3(tBu), in the gas", "The ions of Si(tBu)X3, in the gas", "The ions of SiH3X, in the gas"], "method": {"structure": "The lowest form found of the neutral, a singlet, from starts that the learned potential OrbMol-v2 proposed. It was relaxed in ωB97X-D3(BJ), in PySCF.", "cross_section": "The binary-encounter-Bethe (BEB) model of Kim and Rudd (Phys. Rev. A 50, 3954), a formula with no fitted constant, on the binding and kinetic energies of Hartree–Fock orbitals from PySCF 2.15.1. Those are in def2-TZVP. The level with the largest share (98%) of the orbital that ωB97X-D3(BJ)'s ion lacks is moved to ωB97M-V's vertical ionisation energy, as is any that lies above that, and the others keep Hartree–Fock's energies, which are often too deep. The rates depend strongly on those levels, so they're rougher than the peak. It's the total over all the ions that a collision gives, but leaves out excitation followed by autoionisation. Orbitals of like energies are listed together. Atoms beyond Ne have that basis uncontracted, and SBKJC core potentials, after Huo and Kim (Chem. Phys. Lett. 319, 576). Ionisation from those cores is left out.", "on_G₀W₀'s_levels": "The same sum, on ωB97X-D3(BJ)'s orbitals in that basis, with their binding energies from PySCF's G₀W₀ (density-fitted, by analytic continuation), and with no level moved. Each estimates a band of the photoelectron spectrum, without spin–orbit coupling, though beyond about 20 eV a real band often breaks up into satellites. Levels that DFT puts deeper than 40 eV only keep DFT's energies, and are marked so. A level's make-up is Löwdin's, in the free atoms' orbitals.", "dipole_and_polarisability": "ωB97M-V without its VV10 term, in PySCF, with all electrons in x2c-TZVPPall and diffuse functions. The polarisability is the electronic part alone, from the dipole in small static fields."}, "checks_against_measurements": ["On 13 measured peak cross sections of main-group molecules (etchants, CO2 and halides of Si, Ga, Ge and Sn), BEB on Hartree–Fock's levels is off by a mean of 1.54 Å² (20.6%), and it misses the limits that were set beforehand (20% in values, 50% in their differences, and 85% of those with the right sign). Its mean signed error is -9.8%, and its largest is 3.71 Å². Its differences between related molecules are 38% off, and 10 of the 11 that are clearly not zero have the right sign. On those 13, BEB on G₀W₀'s levels is off by 22.7%, and misses the limits too. On 7 more (alcohols, oxides of nitrogen and C2H2), which are too few to judge, the two are off by 12.5% and 20.6%, or 16.1% and 19.5% with a rough value for SiMe4.", "The rates, and the cross sections away from the peak, aren't checked.", "On 240 measured photoelectron bands up to 20 eV, of 50 small closed-shell molecules with no metal (matched in order), G₀W₀ is off by a mean of 0.24 eV (1.6%) and at most 1.0 eV, which passes the limit of 3% that was set beforehand. On 58 measured first bands of closed shells, many with heavy atoms, G₀W₀ is off by a mean of 0.15 eV (1.3%) and at most 0.5 eV, which passes the limit of 3% that was set beforehand. Radicals' aren't checked.", "On 16 measured polarisabilities (of hydrides, halides, three metallocenes and OsO4), ωB97M-V is off by a mean of 0.31 Å³ (3.6%), which passes the limit of 6% that was set beforehand, as do its trends. It had no case like this one, so this counts as unchecked."], "vertical_ionisation_energy_eV": {"ωB97M-V": 9.95, "PBE0-D3(BJ)": 9.75, "r²SCAN-D4": 9.62, "B2GP-PLYP-D3(BJ)": 9.94, "CCSD(T)": 10.08}, "Hartree–Fock_orbitals_[binding_eV,kinetic_eV,electrons]": [[10.9, 28.7, 2, "moved to the ionisation energy"], [12.6, 25.8, 4], [12.9, 24.4, 4], [14.0, 28.3, 2], [14.8, 25.9, 4], [16.3, 21.1, 2], [16.3, 25.3, 4], [18.8, 20.8, 2], [21.1, 26.0, 2], [25.3, 34.6, 4], [29.5, 33.7, 2], [305.4, 435.9, 8]], "BEB_cross_section_Å²": {"10 eV": 0.00649, "12 eV": 0.297, "15 eV": 1.54, "20 eV": 4.94, "30 eV": 10.0, "50 eV": 14.1, "70 eV": 14.8, "100 eV": 14.3, "200 eV": 11.1, "500 eV": 6.4, "1000 eV": 3.85}, "its_peak": {"eV": 72, "Å²": 14.8}, "BEB_rate_coefficient_for_Maxwellian_electrons_m³_per_s": {"kT = 2 eV": {"value": 2.4e-16, "with_the_methods'_highest_and_lowest_ionisation_energies": [2.3e-16, 2.7e-16]}, "kT = 3 eV": {"value": 2.3e-15, "with_the_methods'_highest_and_lowest_ionisation_energies": [2.2e-15, 2.5e-15]}, "kT = 5 eV": {"value": 1.7e-14, "with_the_methods'_highest_and_lowest_ionisation_energies": [1.7e-14, 1.8e-14]}, "kT = 10 eV": {"value": 9.8e-14, "with_the_methods'_highest_and_lowest_ionisation_energies": [9.7e-14, 9.9e-14]}}, "on_G₀W₀'s_levels": {"G₀W₀_levels_[binding_eV,kinetic_eV,electrons,make-up]": [[10.3, 29.1, 2, "52% C 2p, 25% H 1s"], [11.9, 27.1, 4, "44% C 2p, 37% H 1s"], [12.3, 24.2, 4, "45% H 1s, 35% C 2p"], [13.3, 29.0, 2, "57% C 2p, 42% H 1s"], [14.0, 26.1, 4, "58% C 2p, 37% H 1s"], [15.3, 21.5, 2, "47% C 2p, 35% H 1s"], [15.3, 25.8, 4, "66% C 2p, 28% H 1s"], [17.3, 24.3, 2, "35% H 1s, 32% C 2p"], [19.0, 23.4, 2, "31% C 2p, 27% H 1s"], [22.4, 35.4, 4, "48% C 2s, 33% H 1s"], [25.4, 34.3, 2, "64% C 2s"], [279.5, 435.5, 8, "99% C 1s", "DFT's"]], "BEB_cross_section_Å²": {"12 eV": 0.236, "15 eV": 1.94, "20 eV": 5.88, "30 eV": 11.4, "50 eV": 15.6, "70 eV": 16.3, "100 eV": 15.6, "200 eV": 12.0, "500 eV": 6.88, "1000 eV": 4.13}, "its_peak": {"eV": 69, "Å²": 16.3}, "BEB_rate_coefficient_for_Maxwellian_electrons_m³_per_s": {"kT = 2 eV": 2.8e-16, "kT = 3 eV": 2.7e-15, "kT = 5 eV": 2e-14, "kT = 10 eV": 1.1e-13}, "agreement": "Its first level, at 10.30 eV, is 3% above ωB97M-V's vertical ionisation energy. Its peak is 10% above that on Hartree–Fock's levels, and its rate at kT = 3 eV is 18% above theirs."}, "in_ωB97M-V": {"dipole_moment_D": 0.81, "mean_polarisability_Å³": 11.9}, "atoms_in_ωB97X-D3(BJ)_Å": "Si 0.000 0.000 0.000; H -1.371 -0.118 -0.570; H 0.115 -0.935 1.154; H 0.982 -0.410 -1.042; C 1.751 1.852 1.134; C 0.331 1.770 0.553; C -0.699 2.157 1.626; C 0.203 2.703 -0.661; H 1.874 1.187 2.004; H 2.512 1.573 0.386; H 1.973 2.882 1.467; H -0.634 1.498 2.508; H -0.528 3.193 1.970; H -1.730 2.100 1.238; H 0.393 3.750 -0.365; H 0.928 2.443 -1.450; H -0.806 2.659 -1.102", "run_times": ["ωB97X-D3(BJ) relaxations of a neutral species, with its vibrations, and its single points in four functionals and with spin–orbit coupling, and its ions at that structure, its Hartree–Fock orbitals and its dipole in small fields, in PySCF (17 atoms): 550 s on 4 vCPUs (AMD EPYC).", "ωB97X-D3(BJ) single points of a neutral and its cation, with the neutral's Hartree–Fock orbitals and G0W0 levels, in PySCF (17 atoms): 64 s on 4 vCPUs (Intel Xeon)."]}